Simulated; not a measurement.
{"formula": "BaLa2Mg3", "space_group": "P4/mmm", "property": "plasma frequency and Fermi velocity", "method": {"name": "r²SCAN", "program": "The DFT code and BoltzTraP2 26.3.1", "known_error": "In our tests on 28 metals, its plasma frequencies missed the measured ones by 13% in the median and were mostly too high, most of all in the magnets Fe and FeSn, at 1.7 and 2.6 times the measured."}, "notes": ["BoltzTraP2 interpolated the bands from 624 irreducible k-points. The sums over the Fermi surface are at 300 K, without spin–orbit coupling. The plasma frequency is Drude's, unscreened. All electrons are taken to have one mean free path λ, which isn't calculated. Correlations that make electrons heavier are left out."], "structure": {"cell": {"a": 4.07, "c": 12.544}, "sites": [["Ba", "1a", 0, 0, 0], ["La", "2g", 0, 0, 0.3491], ["Mg", "1d", 0.5, 0.5, 0.5], ["Mg", "2h", 0.5, 0.5, 0.1957]], "relaxed_in": "r²SCAN", "starting_structure": "a calculated one from the Alexandria database"}, "values": {"plasma_frequency_eV": 2.84, "rms_fermi_velocity_1e5_m_per_s": 3.4, "resistivity_times_mean_free_path_1e-16_ohm_m2": 22.6, "lowest_plasma_frequency_eV": 2.65, "highest_plasma_frequency_eV": 2.94, "resistivity_times_mean_free_path_along_best_axis_1e-16_ohm_m2": 20.7, "resistivity_times_mean_free_path_along_worst_axis_1e-16_ohm_m2": 27.6}, "ground_state": {"method": "r²SCAN", "program": "dft", "energy_above_hull_meV_per_atom": 29, "magnetic_order": "none"}, "notes_on_the_results": {"notes": ["The plasma frequency is 2.94 eV in the ab plane and 2.65 along c, with a root mean square of 2.84. On their own k-mesh, these sums have 0.93 states per eV and atom at the Fermi level.", "The resistivity times λ is 20.7 × 10⁻¹⁶ Ω m² in the ab plane and 27.6 along c, with a harmonic mean of 22.6."]}, "run_times": {"this_property": ["r²SCAN single point with band energies, 2 runs (6 atoms, 200 k-points): 12 s (bands at 50 k-points) and 17 s (bands at 110 k-points) on 4 vCPUs (AMD EPYC).", "r²SCAN single point with band energies, 5 runs (6 atoms, 200 k-points): from 12 s to 13 s (both of those: bands at 320 k-points) on 16 vCPUs (AMD EPYC), summing to 62 s.", "BoltzTraP2, band interpolation and Boltzmann transport, 4 runs (6 atoms, 6 bands): from 3 s (50 irreducible k-points) to 5 s (624 irreducible k-points) on 4 vCPUs (Intel Xeon), summing to 14 s.", "Together these used 19 vCPU-minutes."]}}